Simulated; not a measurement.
{"formula": "Cu4NiSi2S7", "space_group": "P1", "property": "band gap", "method": {"name": "HSE06, without phonons or spin–orbit coupling", "program": "dft", "known_error": "In our tests on 44 magnetic insulators of 3d metals, HSE06 missed the measured gap, mostly an edge of absorption, by 0.7 eV on average, and was usually too wide."}, "notes": ["Whether the gap is direct is judged in the zone of the magnetic cell, which is twice as large as the crystal's primitive cell and folds its bands.", "HSE06 can open a false gap in a magnetic chalcogenide, pnictide or intermetallic compound of V, Cr, Fe, Co or Ni that is really a metal, or make a real gap far too wide: in one of our tests three times the measured one.", "The remaining notes are on the crystal's structure and ground state.", "r²SCAN can choose the wrong magnetic order, or give one to a crystal that really has none."], "caution": "The crystal's structure or ground state is in some doubt; see the notes after the results.", "structure": {"cell": {"a": 5.258, "b": 6.298, "c": 8.15, "alpha": 97.33, "beta": 91.13, "gamma": 114.22}, "sites": [["Cu", "1a", 0, 0, 0], ["Cu", "1a", 0.1305, 0.2939, 0.4272], ["Cu", "1a", 0.4181, 0.8529, 0.2954], ["Cu", "1a", 0.5775, 0.157, 0.7214], ["Ni", "1a", 0.3073, 0.6055, 0.8704], ["Si", "1a", 0.7185, 0.424, 0.1436], ["Si", "1a", 0.8826, 0.7227, 0.5755], ["S", "1a", 0.086, 0.7017, 0.0808], ["S", "1a", 0.2362, 0.0015, 0.507], ["S", "1a", 0.4004, 0.3009, 0.9424], ["S", "1a", 0.559, 0.5695, 0.3618], ["S", "1a", 0.6938, 0.8562, 0.7685], ["S", "1a", 0.8022, 0.1439, 0.2094], ["S", "1a", 0.9749, 0.4463, 0.6493]], "relaxed_in": "r²SCAN", "starting_structure": "a measured one from the Crystallography Open Database"}, "values": {"band_gap_eV": 1.5, "gap_type": "indirect", "least_direct_gap_eV": 1.59}, "ground_state": {"method": "r²SCAN", "program": "dft", "energy_above_hull_meV_per_atom": 4, "band_gap_eV": 0.21, "magnetic_order": "antiferromagnetic"}, "notes_on_the_results": {"notes": ["The remaining notes are on the crystal's structure and ground state.", "The crystal's relaxation began in space group C2 with 14 atoms in the primitive cell, and didn't keep that symmetry.", "Calculated moments can open a gap as narrow as this crystal's in one that is really a metal, as r²SCAN's do in TaSe₂, though a real gap may also be wider."]}, "run_times": {"this_property": ["HSE06 single point with band energies (28 atoms, 24 k-points, bands at 2 k-points, spin-polarised): 12 min on 32 vCPUs (Intel Xeon)."]}}